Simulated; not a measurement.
{"formula": "BaGd2PdO5", "space_group": "P4/mbm", "property": "lattice thermal conductivity", "of": {"temperature_K": 600}, "method": {"name": "the phonons' Boltzmann equation with three-phonon, four-phonon and isotope scattering but none by spins, and wave-like tunnelling between branches, on forces from r²SCAN", "program": "The DFT code, phono3py 4.13 and FourPhonon 1.3, with our own scripts for the force constants", "known_error": "In our test of r²SCAN near 300 K on 7 crystals with such strongly damped phonons, it was typically a factor of 1.4 from the measured value, and mostly too low. None of those was a metal or a magnet, or held hydrogen."}, "notes": ["The conductivity is a mean over directions, for the perfect lattice as it is at 0 K, whether or not that survives to this temperature.", "The force constants were fitted to the forces in 66 randomly displaced supercells, with Born charges found by perturbation theory with PBEsol, on the crystal as relaxed in that.", "The forces are those of the antiferromagnetic state that was calculated, at 0 K. Heat that the spins carry is left out, and so is their scattering of phonons. That scattering would lower the lattice's part, above all where the spins are disordered. In our test at 300 K, MnF₂, MnO and MnTe, and NiO and Fe₂O₃ with a U, came out at 0.7 to 1.4 times their measured conductivities, but Cr₂O₃ at 3.4 times.", "The strongest bonds set the cubic forces' share, which says little of a loosely held atom.", "The carriers' medians are weighted by the heat that each mode carries, and that of the free path needn't be the product of the other two. These medians follow whichever modes still carry the heat, so more scattering can raise them.", "Branches are counted from the lowest at each wavevector.", "The phonons' mesh has 441 wavevectors, and a listed mode's share of the heat is that of all its equivalent wavevectors together. The modes nearest Γ also stand for the longer waves that the mesh misses, so their shares, and those of the lowest frequencies, depend on the mesh. The four-phonon rates are sampled at random, so the lifetime and share of a mode that is scattered mostly that way can be far off.", "Tunnelling between branches is in the conductivity, and is left out of the shares of the heat and of the medians.", "The heat capacity and the diffusivity too are the vibrations' alone.", "Wavevectors q are in the reciprocal axes of the conventional cell.", "The remaining notes are on the crystal's structure and ground state.", "The gap in r²SCAN is typically 20 to 30% too narrow, by our tests.", "r²SCAN can choose the wrong magnetic order, or give one to a crystal that really has none."], "caution": "Some of these results are doubtful; see the notes after them.", "values": {"conductivity_W_per_m_K": 1.8, "conductivity_by_axis_W_per_m_K": {"a": 1.6, "b": 1.6, "c": 2.1}, "isotopically_pure_conductivity_W_per_m_K": 1.8, "conductivity_in_100_nm_grains_W_per_m_K": 1.6, "conductivity_by_axis_within_one_100_nm_grain_W_per_m_K": {"a": 1.5, "b": 1.5, "c": 1.9}, "frequency_below_which_heat_is_carried_in_100_nm_grains_cm-1": {"50%": 77, "90%": 382}, "percent_of_heat_by_the_lowest_three_branches_in_100_nm_grains": 49, "lattice_thermal_diffusivity_mm2_per_s": 0.65, "isochoric_heat_capacity_MJ_per_m3_K": 2.76, "heat_carriers": {"median_free_path_nm": 3.7, "median_speed_km_per_s": 2.4, "median_lifetime_ps": 1.9, "percent_of_heat_capacity_that_carries_half_the_heat": 1.6}, "frequency_below_which_heat_is_carried_cm-1": {"50%": 63, "90%": 360}, "percent_of_heat_by_frequency_cm-1": {"0 to 100": 62, "100 to 200": 18, "200 to 300": 7, "300 to 400": 5, "400 to 500": 1, "500 to 600": 1, "600 to 700": 5}, "percent_of_heat_by_branch": {"1": 16, "2": 21, "3": 18, "4": 2, "5": 2, "6": 1, "7 to 54": 40}, "modes_that_carry_the_most_heat": [{"branch": 3, "at": "q = (0, 0, 1/9)", "equivalent_wavevectors": 2, "frequency_cm-1": 36, "speed_km_per_s": 5.5, "lifetime_ps": 16, "percent_of_heat": 4.7}, {"branch": 2, "at": "q = (1/7, 0, 1/9)", "equivalent_wavevectors": 8, "frequency_cm-1": 29, "speed_km_per_s": 2.9, "lifetime_ps": 13, "percent_of_heat": 4.1}, {"branch": 3, "at": "q = (1/7, 0, 0)", "equivalent_wavevectors": 4, "frequency_cm-1": 36, "speed_km_per_s": 4.8, "lifetime_ps": 6.5, "percent_of_heat": 3.5}, {"branch": 3, "at": "q = (1/7, 0, 1/9)", "equivalent_wavevectors": 8, "frequency_cm-1": 48, "speed_km_per_s": 4.8, "lifetime_ps": 4.2, "percent_of_heat": 3.5}, {"branch": 2, "at": "q = (1/7, 0, 0)", "equivalent_wavevectors": 4, "frequency_cm-1": 22, "speed_km_per_s": 2.9, "lifetime_ps": 16, "percent_of_heat": 3.2}, {"branch": 1, "at": "q = (1/7, 0, 1/9)", "equivalent_wavevectors": 8, "frequency_cm-1": 27, "speed_km_per_s": 2.7, "lifetime_ps": 7.5, "percent_of_heat": 2.1}, {"branch": 2, "at": "q = (1/7, 1/7, 1/9)", "equivalent_wavevectors": 8, "frequency_cm-1": 36, "speed_km_per_s": 2.8, "lifetime_ps": 7.6, "percent_of_heat": 2.0}, {"branch": 3, "at": "q = (1/7, 1/7, 1/9)", "equivalent_wavevectors": 8, "frequency_cm-1": 60, "speed_km_per_s": 4.5, "lifetime_ps": 2.9, "percent_of_heat": 2.0}], "heat_capacity_weighted_anharmonic_linewidth_percent_of_frequency": 6.8, "cubic_forces_at_classical_thermal_displacements_percent_of_harmonic": 21, "four_phonon_percent_of_heat_carrying_phonons_scattering": 17, "tunnelling_percent_of_conductivity": 31}, "structure": {"cell": {"a": 6.608, "c": 5.882}, "sites": [["Ba", "2a", 0, 0, 0], ["Gd", "4h", 0.1736, 0.6736, 0.5], ["Pd", "2d", 0, 0.5, 0], ["O", "2b", 0, 0, 0.5], ["O", "8k", 0.3586, 0.8586, 0.2548]], "relaxed_in": "r²SCAN", "starting_structure": "a measured one from the Crystallography Open Database"}, "ground_state": {"method": "r²SCAN", "program": "dft", "energy_above_hull_meV_per_atom": 0, "magnetic_order": "antiferromagnetic"}, "notes_on_the_results": {"notes": ["The conductivity would be 16% higher without four-phonon scattering, and unchanged in the relaxation-time approximation.", "Our own correction for the longest sound waves, which phono3py's mesh samples poorly, gives 8% of the conductivity.", "The grains' walls are taken to scatter every phonon. The conductivity in grains includes 0.55 W/(m K) of tunnelling, which was calculated again with the walls' scattering added to the modes' widths. The values by axis within one grain include tunnelling.", "Tunnelling isn't calculated again for the mean values without four-phonon scattering and with one isotope of each element, but is held at 0.55 W/(m K).", "By the fitted force constants, the lowest optical mode at Γ is 72 cm⁻¹, moving the atoms mostly perpendicular to c, with 100% of its kinetic energy on Gd; and the lowest mode of the waves that double the cell, at X, is 62 cm⁻¹, moving the atoms mostly along c, with 44% of its kinetic energy on Ba and 41% on Gd. A mode can be low because its atoms are heavy, so these shares needn't show which atom is held most loosely.", "At 600 K its phonons are strongly damped. Heat then also shifts their frequencies, which is left out, and can change the value by a third or more.", "A separate calculation of its harmonic spectrum, by frozen waves, found no imaginary mode at its own wavevectors."]}, "run_times": {"this_property": ["Drawing of randomly displaced supercells: 2 s on 4 vCPUs (AMD EPYC).", "r²SCAN single point, 70 runs (spin-polarised): from 19 s (54 atoms, 4 k-points) to 64 s (90 atoms, 2×2×2 k-mesh) on 16 vCPUs (AMD EPYC), summing to 43 min.", "PBEsol single point, 2 runs (18 atoms, spin-polarised): 13 s (36 k-points) and 32 s (144 k-points) on 4 vCPUs (AMD EPYC).", "PBEsol relaxation (18 atoms, 36 k-points, spin-polarised, 6 steps): 34 s on 4 vCPUs (AMD EPYC).", "PBEsol single point with band energies, 3 runs (18 atoms, 144 k-points, spin-polarised): from 19 s (bands at 37 k-points) to 22 s (bands at 55 k-points) on 16 vCPUs (AMD EPYC), summing to 62 s.", "PBEsol DFPT permittivity and Born charges with their ground state (18 atoms, 54 k-points, further k-points of its own for the field's response, spin-polarised): 92 s on 16 vCPUs (AMD EPYC).", "phono3py and FourPhonon, phonon Boltzmann transport with three-phonon scattering and randomly sampled four-phonon processes, after a fit of force constants to given forces (18 atoms, 441 three-phonon q-points): 2.3 min on 16 vCPUs (AMD EPYC).", "Together these used 13 vCPU-hours."]}}